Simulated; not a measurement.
{"formula": "FrIn3", "space_group": "I-4m2", "property": "relaxed structure and formation energy", "method": {"name": "r²SCAN", "program": "dft", "known_error": "On alloys and other crystals with few anions or none in our tests, it missed measured formation enthalpies by 0.05 eV per atom and volumes by 1.5% on average."}, "notes": ["A learned potential took the relaxation's first steps, and DFT finished it. No distortion of lower symmetry was looked for, except any that an order of spins or orbitals brings, so the crystal may be unstable against one.", "The values with spin–orbit coupling rest on a further run, with no atom moved. All the others leave it out.", "The hull is built from a list of measured and predicted phases of these elements, in the same method. Most of those were relaxed by a learned potential and then loosely by DFT, which in a few left the potential's cell as it was.", "A label such as Fr1 counts that element's sites, in the structure's order.", "Our list of phases has no other structure of this formula, so none was compared.", "Nearly all the compounds of Fr from which the hull is built are copies of like elements' compounds, so a missing competing phase is likelier than usual.", "Francium has no stable isotope, so this crystal is radioactive."], "caution": "Some of these results are doubtful; see the notes after them.", "structure": {"cell": {"a": 7.166, "c": 17.043}, "sites": [["Fr", "2a", 0, 0, 0], ["Fr", "4f", 0, 0.5, 0.1276], ["In", "2b", 0, 0, 0.5], ["In", "8i", 0.2072, 0, 0.2218], ["In", "8i", 0.3038, 0, 0.3907]], "relaxed_in": "r²SCAN", "before_relaxation": {"source": "a guess, made by putting other elements into another crystal's structure, with its cell estimated from like compounds, by learned potentials and a fit to DFT's volumes", "space_group": "I-4m2", "cell": {"a": 7.151, "c": 17.133}, "sites": [["Fr", "2a", 0, 0, 0], ["Fr", "4f", 0, 0.5, 0.128], ["In", "2b", 0, 0, 0.5], ["In", "8i", 0.2078, 0, 0.2181], ["In", "8i", 0.3003, 0, 0.3892]]}}, "values": {"formation_energy_eV_per_atom": -0.251, "energy_above_hull_meV_per_atom": 0, "band_gap_eV": 0.11, "gap_is_direct": false, "least_direct_gap_eV": 0.29, "density_g_per_cm3": 6.46, "volume_Å3_per_atom": 36.47, "magnetic_order": "none", "formation_energy_with_spin_orbit_eV_per_atom": -0.258, "band_gap_with_spin_orbit_eV": 0.11, "least_direct_gap_with_spin_orbit_eV": 0.29, "dimensions_of_bonding": 3, "is_polar": false, "nearest_neighbours_Å": {"In–In": 2.81, "Fr–In": 4.06, "Fr–Fr": 4.17}, "neighbours": {"Fr1": "12 In (4 at 4.06 and 8 at 4.28 Å) and 4 Fr at 4.19 Å", "Fr2": "3 Fr (1 at 4.17 and 2 at 4.19 Å) and 12 In (2 at 4.19, 8 at 4.20 and 2 at 4.28 Å)", "In1": "4 In at 2.87 Å and 4 Fr at 4.19 Å", "In2": "6 In at 2.96 to 3.17 Å and 3 Fr (1 at 4.06 and 2 at 4.20 Å)", "In3": "5 In at 2.81 to 3.17 Å and 5 Fr (2 at 4.20 and 3 at 4.28 Å)"}, "lowest_mixture_of_other_formulas": [{"formula": "FrIn7", "space_group": "R-3m", "share_of_atoms": 0.545, "formation_energy_eV_per_atom": -0.16, "structure_is_by_analogy": true}, {"formula": "Fr2In3", "space_group": "I4/mmm", "share_of_atoms": 0.455, "formation_energy_eV_per_atom": -0.257, "structure_is_by_analogy": true}], "energy_above_that_mixture_meV_per_atom": -47}, "notes_on_the_results": {"notes": ["With a gap as narrow as this crystal's, r²SCAN can put the wrong valley lowest, as it does in Ge.", "The formation energy is relative to bcc Fr (a calculated form, as the solid has never been made) and tetragonal In.", "The relaxed crystal is itself among the listed phases, one built by analogy with a form of CsIn₃.", "No moments survive from a start with parallel spins.", "The band gap is indirect, from a point near k = (0.38, 0.37, 0) to a point near k = (0.38, 0.37, 1). At their nearest, the two edges' k-points lie 0.22 Å⁻¹ apart. The least direct gap lies at a point near k = (0.37, 0.37, 1). Here k is in the reciprocal axes of the conventional cell.", "Spin–orbit coupling changes the gap by at most a third, and on average narrows the direct gaps by under a third of the least one, so the bands are taken not to be inverted by it.", "In r²SCAN, a gap as narrow as this crystal's is often half the real one, or less."]}, "run_times": {"relaxation_and_ground_state": ["The learned potential PET-MAD, first guess at the structure, which DFT may not use (12 atoms): 16 s on 4 vCPUs (AMD EPYC).", "r²SCAN single point, 4 runs (12 atoms, 32 k-points): from 17 s (light settings) to 1.9 min (spin-polarised) on 4 vCPUs (Intel Xeon), summing to 3.2 min.", "r²SCAN relaxation, 2 runs (12 atoms): 57 s (147 k-points, 3 steps) and 61 s (75 k-points, 5 steps) on 16 vCPUs (Intel Xeon).", "r²SCAN single point with band energies (12 atoms, 75 k-points, bands at 36 k-points): 20 s on 16 vCPUs (AMD EPYC).", "r²SCAN single point with band energies, 2 runs (12 atoms, 75 k-points): 94 s (bands at 23 k-points) and 1.9 min (bands at 25 k-points) on 4 vCPUs (Intel Xeon).", "r²SCAN+SOC single point with band energies, 2 runs (12 atoms, 32 k-points): 1.8 min (bands at 10 k-points) and 19 min (with a search for the band edges over many further k-points) on 16 vCPUs (Intel Xeon).", "Together these used 6.5 vCPU-hours."]}}